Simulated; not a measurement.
{"guest": "B", "face": "W(110)", "about": "B on the face and between the atoms under it. That bears on whether it gathers at the face of a growing film of W, or is buried in it.", "coverage": "1 B atom in the cell, or 1.8 on each nm²", "method": "Plane-wave PAW DFT in VASP 6.6.1, with its usual datasets at 450 eV. rev-vdW-DF2 made the structures, from the proposals of the learned potential PET-MAD. RPBE, BEEF-vdW and r²SCAN+rVV10 are single points on those, with all lengths scaled to each one's own lattice. The face is an ideal one, in a small cell with no other defect, and energies are electronic unless they say otherwise. The slab is W48, 11.1 Å thick with its lowest 16 atoms held, in a cell of 0.57 nm² by 24.7 Å. Its k-mesh is 3×3 for structures and 5×5 for energies, which are extrapolated from a Gaussian smearing of 0.2 eV, and have a dipole correction. The slab's runs have no spin, and each state was tested for a magnet from one start in rev-vdW-DF2. Against rev-vdW-DF2's, lengths are +0.8% in RPBE, +0.5% in BEEF-vdW, -0.1% in r²SCAN+rVV10. A depth is measured from the surface that a ball of radius 4 Å traces as it rolls over the film's nuclei. An atom is on the face where that is negative, shallow down to 2.15 Å, and deep from there to 4.3 Å.", "search": "PET-MAD relaxed 56 starts of the atom, on the face and under it, and found 7 minima that leave the other atoms on their sites. DFT relaxed the lowest few of each zone. A zone's state is the lowest that ended there. Any structure in which whole planes of the film had slid was set aside, even if lower, since these values are for the unfaulted film. PET-MAD then tried 19 bands between near minima, and 48 pushes of the atom. A top is the highest saddle that DFT converged on the lowest route that was found between two states, and was followed down on both sides. A route may begin at any site on the face whose depth is less than −0.8 Å, since moves along the face are taken to be easier. A lower state or route may exist, and a hop this near the face needn't have the bulk's barrier. Last, as a test, each buried state with a film atom over 0.6 Å off its clean site was shaken at random, by about 0.08 Å an atom, and relaxed again. One such shake can miss an unstable state.", "known_errors": ["Our check against measurements, mostly quoted ones, had only lone atoms in pure metals, with no halogen and only two on a lattice site. It added the interstitials' zero-point energies. For the deepest H's energy against the enthalpy of solution in the bulk, in 14 cases (H), rev-vdW-DF2 was off by a mean 0.11 eV (24% of their mean size), and by 21% in the changes between them, which met our mark. The first figure is 42% in RPBE, 52% in BEEF-vdW and 23% in r²SCAN+rVV10. For the face's state against the deepest, beside the enthalpy of segregation, in 15 cases (C, S, Si and H), rev-vdW-DF2 was off by a mean 0.29 eV (23% of their mean size), and by 56% in the changes between them, which missed our mark. The first figure is 25% in RPBE, 25% in BEEF-vdW and 30% in r²SCAN+rVV10. Those on a lattice site were off by 0.70 eV (50%) and 0.75 eV (79%), against measurements that we had marked beforehand as weak.", "For the barriers against measured ones, most of which are of diffusion in the bulk and were set beside the inner hop's, in 15 cases (C, H, N and O), rev-vdW-DF2 was off by a mean 0.24 eV (18% of their mean size), and by 34% in the changes between them, which missed our mark. The first figure is 17% in RPBE, 19% in BEEF-vdW and 19% in r²SCAN+rVV10.", "In random samples, the differences between a case's states and tops moved by a mean 0.01 eV (1% of their mean size) and at most 0.10 eV, in 174 cases, with two more k-points each way in rev-vdW-DF2. Lone atoms' formation energies then moved by a mean 0.01 eV (1% of their mean size) and at most 0.14 eV, in 171 cases. The Bader charges' grid wasn't tested.", "Our DFT code, a second code with its own datasets, differed on the energies between states and tops by a mean 0.02 eV (1% of their mean size) and at most 0.14 eV, in 122 cases, and in r²SCAN+rVV10 by a mean 0.02 eV (1% of their mean size) and at most 0.15 eV, in 122 cases. It didn't repeat the formation energies.", "On lattice sites, a larger slab moved those differences in rev-vdW-DF2 by a mean 0.11 eV (13% of their mean size) and at most 0.53 eV, in 18 cases, and the formation energies by a mean 0.09 eV (5% of their mean size) and at most 0.59 eV, in 20 cases.", "Between the atoms, a larger slab moved those differences in rev-vdW-DF2 by a mean 0.08 eV (4% of their mean size) and at most 0.37 eV, in 9 cases, and the formation energies by a mean 0.05 eV (4% of their mean size) and at most 0.20 eV, in 9 cases.", "With three times the starts, on the same potential, 1 of 119 states and 1 of 15 tops were new or over 0.05 eV lower."], "states": {"on the face": {"formation_energy_eV": {"from": "BH3 less 3/2 H2, in the gas", "rev-vdW-DF2": -1.19, "RPBE": -0.98, "BEEF-vdW": -1.04, "r²SCAN+rVV10": -1.25, "range": "0.27 eV, 24% of their mean size", "signs": "agree"}, "in_rev-vdW-DF2": {"depth_Å": -1.64, "height_over_the_clean_face's_outermost_atoms_Å": 1.26, "nearest_neighbours_Å": {"W": [2.1, 2.1, 2.46, 2.46]}, "bader_charge_e": -0.67, "largest_move_of_a_film_atom_Å": 0.12, "strain_energy_of_the_film_without_its_guests_on_the_structures_mesh_eV": 0.24, "wavenumbers_cm-1": "247 563 612"}}, "shallow": {"formation_energy_eV": {"from": "BH3 less 3/2 H2, in the gas", "rev-vdW-DF2": 0.02, "RPBE": 0.22, "BEEF-vdW": 0.16, "r²SCAN+rVV10": 0.11, "range": "0.20 eV, 157% of their mean size", "signs": "too near zero to tell"}, "energy_over_that_on_the_face_eV": {"rev-vdW-DF2": 1.21, "RPBE": 1.2, "BEEF-vdW": 1.2, "r²SCAN+rVV10": 1.36, "range": "0.16 eV, 13% of their mean size", "signs": "agree"}, "in_rev-vdW-DF2": {"depth_Å": 0.63, "height_over_the_clean_face's_outermost_atoms_Å": -0.78, "nearest_neighbours_Å": {"W": [2.0, 2.09, 2.19, 2.19, 2.26, 2.26]}, "bader_charge_e": -0.95, "largest_move_of_a_film_atom_Å": 0.79, "strain_energy_of_the_film_without_its_guests_on_the_structures_mesh_eV": 2.15, "wavenumbers_cm-1": "587 599 895", "it_and_its_neighbours_Å": "B 0.00 0.00 -0.78; W -0.81 -1.15 0.64; W 0.82 1.16 -2.32; W -0.59 1.96 0.00; W 2.04 0.10 0.00; W -1.83 0.12 -2.11; W 0.72 -1.69 -2.11"}}, "deep": {"formation_energy_eV": {"from": "BH3 less 3/2 H2, in the gas", "rev-vdW-DF2": 0.95, "RPBE": 1.11, "BEEF-vdW": 1.08, "r²SCAN+rVV10": 1.14, "range": "0.19 eV, 18% of their mean size", "signs": "agree"}, "energy_over_that_on_the_face_eV": {"rev-vdW-DF2": 2.14, "RPBE": 2.09, "BEEF-vdW": 2.12, "r²SCAN+rVV10": 2.39, "range": "0.30 eV, 14% of their mean size", "signs": "agree"}, "in_rev-vdW-DF2": {"depth_Å": 3.04, "height_over_the_clean_face's_outermost_atoms_Å": -3.23, "nearest_neighbours_Å": {"W": [2.0, 2.0, 2.2, 2.2, 2.21, 2.21]}, "bader_charge_e": -1.05, "largest_move_of_a_film_atom_Å": 0.53, "strain_energy_of_the_film_without_its_guests_on_the_structures_mesh_eV": 2.12, "wavenumbers_cm-1": "616 632 993", "it_and_its_neighbours_Å": "B 0.00 0.00 -3.23; W -0.79 -1.12 -1.78; W 0.83 1.17 -4.62; W -1.88 0.04 -4.37; W 0.67 -1.76 -4.37; W 1.91 0.00 -2.11; W -0.63 1.80 -2.11"}}}, "barriers": {"rates": "By transition-state theory for one atom, at kT/h over the highest in free energy of the top and the two states, with no tunnelling or count of equivalent paths. Only that atom vibrates, harmonically and as in rev-vdW-DF2, with modes under 50 cm⁻¹ raised to that. At a top it has the two modes across its own motion.", "°C": [200, 300, 400], "from the face to the shallow state": {"route": "PET-MAD's route has 1 saddle. DFT tried the tops of 2 routes.", "inward": {"rev-vdW-DF2_zero_point_change_to_the_top_eV": -0.01, "rev-vdW-DF2_prefactor_at_300_°C_per_s": "6.1e+12"}, "outward": {"rev-vdW-DF2_zero_point_change_to_the_top_eV": -0.05, "rev-vdW-DF2_prefactor_at_300_°C_per_s": "1.2e+13"}}, "from the shallow state to the deep state": {"route": "PET-MAD's route has 2 saddles, of which DFT tried the highest 2.", "inward": {"barrier_eV": {"rev-vdW-DF2": 2.6, "RPBE": 2.57, "BEEF-vdW": 2.61, "r²SCAN+rVV10": 2.84, "range": "0.27 eV, 10% of their mean size"}, "rev-vdW-DF2_zero_point_change_to_the_top_eV": -0.03, "rev-vdW-DF2_prefactor_at_300_°C_per_s": "8.6e+12", "log10_rate_constant_per_s": {"rev-vdW-DF2": [-14.5, -9.7, -6.3], "RPBE": [-14.2, -9.4, -6.0], "BEEF-vdW": [-14.6, -9.8, -6.4], "r²SCAN+rVV10": [-17.0, -11.7, -8.0], "range": [2.8, 2.3, 2.0]}}, "outward": {"barrier_eV": {"rev-vdW-DF2": 1.68, "RPBE": 1.67, "BEEF-vdW": 1.69, "r²SCAN+rVV10": 1.81, "range": "0.14 eV, 8% of their mean size"}, "rev-vdW-DF2_zero_point_change_to_the_top_eV": -0.04, "rev-vdW-DF2_prefactor_at_300_°C_per_s": "9.2e+12", "log10_rate_constant_per_s": {"rev-vdW-DF2": [-4.5, -1.4, 0.8], "RPBE": [-4.5, -1.4, 0.8], "BEEF-vdW": [-4.7, -1.5, 0.6], "r²SCAN+rVV10": [-5.9, -2.6, -0.2], "range": [1.4, 1.2, 1.0]}}, "top_in_rev-vdW-DF2": {"depth_Å": 2.42, "height_over_the_clean_face's_outermost_atoms_Å": -2.69, "nearest_neighbours_Å": {"W": [2.05, 2.05, 2.06, 2.07]}, "bader_charge_e": -0.84, "largest_move_of_a_film_atom_Å": 0.43, "strain_energy_of_the_film_without_its_guests_on_the_structures_mesh_eV": 2.93, "wavenumbers_cm-1": "772 801", "it_and_its_neighbours_Å": "B 0.00 0.00 -2.69; W 1.87 -0.63 -2.12; W -1.21 1.55 -2.12; W 0.46 0.65 -4.59; W -1.11 -1.57 -1.92"}, "minima_on_its_two_sides_in_rev-vdW-DF2": {"outer": {"is": "shallow", "depth_Å": 2.05, "eV_against_the_top_on_the_structures_mesh": -1.37}, "inner": {"is": "deep", "depth_Å": 3.04, "eV_against_the_top_on_the_structures_mesh": -1.73}}}}, "doubts": ["Some of these results are doubtful; see the notes after them."], "notes_on_the_results": {"doubts": ["The top before the shallow state isn't on PET-MAD's lowest route, which gave none in DFT, so it may be too high. DFT found no saddle between the proposed route's minima."]}, "run_times": ["rev-vdW-DF2 single points on a crystal at several volumes in VASP (1 atoms): 403 s on 16 vCPUs (AMD EPYC).", "RPBE single points on a crystal at several volumes in VASP (1 atoms): 21 s on 16 vCPUs (AMD EPYC).", "BEEF-vdW single points on a crystal at several volumes in VASP (1 atoms): 228 s on 16 vCPUs (Intel Xeon).", "r²SCAN+rVV10 single points on a crystal at several volumes in VASP (1 atoms): 94 s on 16 vCPUs (AMD EPYC).", "a search with the learned potential PET-MAD, 6 runs (48 to 49 atoms): 16 to 1,314 s each on 16 vCPUs (AMD EPYC, Intel Xeon).", "rev-vdW-DF2 relaxation of a slab in VASP, with the learned potential PET-MAD choosing the steps, 9 runs (48 to 49 atoms): 410 to 1,330 s each on 16 vCPUs (AMD EPYC).", "rev-vdW-DF2 single point on a slab in VASP, with Bader's charges by critic2, 6 runs (48 to 49 atoms): 610 to 855 s each on 16 vCPUs (AMD EPYC, Intel Xeon).", "RPBE, BEEF-vdW and r²SCAN+rVV10 single points on a slab in VASP, 6 runs (48 to 49 atoms): 2,260 to 4,835 s each on 16 vCPUs (AMD EPYC, Intel Xeon).", "rev-vdW-DF2 test for spin in VASP (48 atoms): 1,117 s on 16 vCPUs (AMD EPYC).", "rev-vdW-DF2 test for spin, force constants of a guest, and single point without it in VASP, 5 runs (49 atoms): 2,583 to 7,410 s each on 16 vCPUs (AMD EPYC, Intel Xeon).", "rev-vdW-DF2 search for a saddle in VASP, with the learned potential PET-MAD choosing the steps, 6 runs (49 atoms): 1,195 to 2,263 s each on 16 vCPUs (AMD EPYC, Intel Xeon).", "rev-vdW-DF2 band between two minima in VASP, with the learned potential PET-MAD choosing the steps, 4 runs (49 atoms): 2,466 to 13,991 s each on 32 vCPUs (AMD EPYC, Intel Xeon).", "rev-vdW-DF2 relaxations from a saddle's two sides in VASP, with the learned potential PET-MAD choosing the steps, 2 runs (49 atoms): 3,154 to 4,834 s each on 16 vCPUs (AMD EPYC, Intel Xeon).", "rev-vdW-DF2 relaxation of a molecule, and its single points in four functionals, in VASP, 2 runs (2 to 4 atoms): 132 to 462 s each on 16 vCPUs (AMD EPYC)."]}